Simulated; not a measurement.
{"formula": "Ca4YO(BO3)3", "space_group": "Cm", "property": "lattice thermal conductivity", "of": {"temperature_K": 300}, "method": {"name": "the phonons' Boltzmann equation with three-phonon, four-phonon and isotope scattering, and wave-like tunnelling between branches, on forces from r²SCAN", "program": "The DFT code, and phono3py 4.13, with our own scripts for the force constants, the four-phonon rates and the isotopes' scattering", "known_error": "In our test of r²SCAN near 300 K on 7 crystals with such strongly damped phonons, it was typically a factor of 1.4 from the measured value, and mostly too low. Our first tests had four-phonon rates from the quartic constants alone. With this record's method, on r²SCAN's or r²SCAN+rVV10's forces from the DFT code, 68 crystals' conductivities near 300 K lay a median of 12% above their measured values, and missed them by a factor of 1.3 on average. Most of those have no molecular ion."}, "notes": ["The crystal is taken as perfectly ordered, and any mixing of its elements on one kind of site, as in a solid solution, would usually lower the conductivity, and greatly if their masses differ widely.", "The conductivity is a mean over directions, for the perfect lattice as it is at 0 K, whether or not that survives to this temperature.", "The force constants were fitted to the forces in 142 randomly displaced supercells, with Born charges found by perturbation theory with r²SCAN.", "The strongest bonds set the cubic forces' share, which says little of a loosely held atom.", "The carriers' medians are weighted by the heat that each mode carries, and that of the free path needn't be the product of the other two. These medians follow whichever modes still carry the heat, so more scattering can raise them.", "Branches are counted from the lowest at each wavevector.", "The phonons' mesh has 390 wavevectors, and a listed mode's share of the heat is that of all its equivalent wavevectors together. The modes nearest Γ also stand for the longer waves that the mesh misses, so their shares, and those of the lowest frequencies, depend on the mesh. The four-phonon rates are sampled at random, so the lifetime and share of a mode that is scattered mostly that way can be far off.", "Tunnelling between branches is in the conductivity, and is left out of the shares of the heat and of the medians.", "An element's sites are numbered in the order in which the structure lists them.", "Wavevectors q are in the reciprocal axes of the conventional cell. After ≡ comes the shortest equivalent one.", "The remaining notes are on the crystal's structure and ground state.", "The gap in r²SCAN is typically 20 to 30% too narrow, by our tests."], "caution": "Some of these results are doubtful; see the notes after them.", "values": {"conductivity_W_per_m_K": 2.0, "conductivity_by_axis_W_per_m_K": {"a": 1.8, "b": 1.6, "c": 2.4}, "isotopically_pure_conductivity_W_per_m_K": 2.0, "conductivity_in_100_nm_grains_W_per_m_K": 1.8, "conductivity_by_axis_within_one_100_nm_grain_W_per_m_K": {"a": 1.6, "b": 1.5, "c": 2.2}, "frequency_below_which_heat_is_carried_in_100_nm_grains_cm-1": {"50%": 98, "90%": 272}, "percent_of_heat_by_the_lowest_three_branches_in_100_nm_grains": 43, "lattice_thermal_diffusivity_mm2_per_s": 0.85, "isochoric_heat_capacity_MJ_per_m3_K": 2.3, "heat_carriers": {"median_free_path_nm": null, "median_speed_km_per_s": 2.9, "median_lifetime_ps": null, "percent_of_heat_capacity_that_carries_half_the_heat": null}, "frequency_below_which_heat_is_carried_cm-1": {"50%": 82, "90%": 257}, "percent_of_heat_by_frequency_cm-1": {"0 to 50": 28, "50 to 100": 28, "100 to 150": 15, "150 to 200": 11, "200 to 250": 7, "250 to 300": 4, "300 to 350": 1, "350 to 400": 2, "over 400": 4}, "percent_of_heat_by_branch": {"1": 13, "2": 26, "3": 9, "4": 12, "5": 4, "6": 3, "7 to 54": 33}, "modes_that_carry_the_most_heat": [{"branch": 1, "at": "q = (0, 1/3, 0)", "equivalent_wavevectors": 2, "frequency_cm-1": 20, "speed_km_per_s": 2.8, "lifetime_ps": null, "percent_of_heat": null}, {"branch": 2, "at": "q = (0, 1/3, 1/13)", "equivalent_wavevectors": 4, "frequency_cm-1": 40, "speed_km_per_s": 3.9, "lifetime_ps": null, "percent_of_heat": null}, {"branch": 2, "at": "q = (0, 0, 1/13)", "equivalent_wavevectors": 2, "frequency_cm-1": 29, "speed_km_per_s": 3.9, "lifetime_ps": null, "percent_of_heat": null}, {"branch": 4, "at": "q = (1/5, 0, 0)", "equivalent_wavevectors": 2, "frequency_cm-1": 63, "speed_km_per_s": 7.1, "lifetime_ps": null, "percent_of_heat": null}, {"branch": 1, "at": "q = (0, 0, 1/13)", "equivalent_wavevectors": 2, "frequency_cm-1": 23, "speed_km_per_s": 3.2, "lifetime_ps": null, "percent_of_heat": null}, {"branch": 2, "at": "q = (0, 1/3, 0)", "equivalent_wavevectors": 2, "frequency_cm-1": 30, "speed_km_per_s": 4.2, "lifetime_ps": null, "percent_of_heat": null}, {"branch": 2, "at": "q = (1/5, 1/3, −1/13)", "equivalent_wavevectors": 4, "frequency_cm-1": 49, "speed_km_per_s": 3.8, "lifetime_ps": null, "percent_of_heat": null}, {"branch": 4, "at": "q = (1/5, 0, −1/13)", "equivalent_wavevectors": 2, "frequency_cm-1": 71, "speed_km_per_s": 6.6, "lifetime_ps": null, "percent_of_heat": null}], "heat_capacity_weighted_anharmonic_linewidth_percent_of_frequency": 4.3, "cubic_forces_at_classical_thermal_displacements_percent_of_harmonic": 14, "four_phonon_percent_of_heat_carrying_phonons_scattering": 24, "tunnelling_percent_of_conductivity": 30}, "measured": ["Measured: thermal conductivity 2.6 W/(m K) (single crystal, along X, 293 K, along dielectric axis X).", "Measured: thermal conductivity 3.01 W/(m K) (single crystal, along Z, 293 K, along dielectric axis Z)."], "structure": {"cell": {"a": 8.056, "b": 15.989, "c": 3.524, "beta": 101.22}, "sites": [["Ca", "4b", 0, 0.1121, 0], ["Ca", "4b", 0.1206, 0.317, 0.326], ["Y", "2a", 0.3615, 0, 0.6756], ["B", "2a", 0.7316, 0, 0.3722], ["B", "4b", 0.3081, 0.194, 0.7538], ["O", "2a", 0.1898, 0, 0.0958], ["O", "2a", 0.557, 0, 0.2762], ["O", "4b", 0.1494, 0.1729, 0.5569], ["O", "4b", 0.3179, 0.4254, 0.4201], ["O", "4b", 0.3297, 0.2684, 0.9514], ["O", "4b", 0.4442, 0.1411, 0.7492]], "relaxed_in": "r²SCAN", "starting_structure": "a calculated one from the Materials Project"}, "ground_state": {"method": "r²SCAN", "program": "dft", "energy_above_hull_meV_per_atom": 2, "magnetic_order": "none"}, "notes_on_the_results": {"notes": ["The isotopes' scattering is by Tamura's formula, with each atom's density of modes from our own sum over 18,518 wavevectors, in place of phono3py's widths.", "The four-phonon rates are our own sum of the golden rule. Beside the quartic constants, their amplitude has the cubic ones in second order, which cancel much of the quartic term where stiff bonds swing.", "Resonances, which the three-phonon rates already count, are subtracted from the four-phonon ones, and a rate that then falls below zero is set to zero.", "The conductivity along b may not be converged, since the mesh of phonons has no more wavevectors along b than the coarser one that checks it.", "The value along a is rough, since in the relaxation-time approximation it changes by 25% between a coarser mesh of phonons and this one.", "In a piezoelectric crystal single modes' lifetimes are sensitive to the dynamical quadrupoles, which are left out. So the listed modes have no lifetimes or shares of the heat, and only the speed is given for the carriers.", "The conductivity would be 30% higher without four-phonon scattering, and 1% lower in the relaxation-time approximation.", "Our own correction for the longest sound waves, which phono3py's mesh samples poorly, gives 10% of the conductivity.", "The grains' walls are taken to scatter every phonon. The conductivity in grains includes 0.59 W/(m K) of tunnelling, which was calculated again with the walls' scattering added to the modes' widths. The values by axis within one grain include tunnelling.", "Tunnelling isn't calculated again for the mean values without four-phonon scattering and with one isotope of each element, but is held at 0.58 W/(m K).", "By the fitted force constants, the lowest optical mode at Γ is 62 cm⁻¹, with 53% of its kinetic energy on O (15% on O5 and 15% on O3), 30% on Ca (21% on Ca2) and 17% on Y; and the lowest mode of the waves that double the cell, at the zone-boundary point q = (1, 0, 0) ≡ (0, 1, 0), is 49 cm⁻¹, moving the atoms mostly along c, with 49% of its kinetic energy on Ca (32% on Ca1 and 17% on Ca2) and 45% on O (17% on O4 and 12% on O5). A mode can be low because its atoms are heavy, so these shares needn't show which atom is held most loosely.", "At 300 K its phonons are strongly damped. Heat then also shifts their frequencies, which is left out, and can change the value by a third or more.", "A separate calculation of its harmonic spectrum, by frozen waves, found no imaginary mode at its own wavevectors."]}, "run_times": {"this_property": ["Drawing of randomly displaced supercells: 4 s on 4 vCPUs (AMD EPYC).", "r²SCAN single point, 132 runs: from 5 s (72 atoms, 4 k-points) to 33 s (90 atoms, 8 k-points) on 16 vCPUs, summing to 22 min.", "r²SCAN single point, 14 runs: from 15 s (54 atoms, 4 k-points) to 21 s (90 atoms, 2 k-points) on 4 vCPUs (AMD EPYC), summing to 4.5 min.", "r²SCAN DFPT permittivity and Born charges with their ground state (18 atoms, 48 k-points, further k-points of its own for the field's response): 14 s on 16 vCPUs (AMD EPYC).", "phono3py and our own script, phonon Boltzmann transport with three-phonon scattering and randomly sampled four-phonon processes, after a fit of force constants to given forces (18 atoms, 390 three-phonon q-points): 18 min on 16 vCPUs (Intel Xeon).", "Together these used 11 vCPU-hours."]}}